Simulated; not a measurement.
{"formula": "Nb2Te", "space_group": "P4/nmm", "property": "surface energy and work function", "of": {"face": "(0 0 1)", "termination": "Te, with Nb at 1.45 Å beneath it as cut"}, "method": {"name": "r²SCAN+rVV10 on a slab", "program": "dft", "known_error": "In our r²SCAN tests, work functions were 0.2 eV too low on average and up to 0.7 (37 faces of 16 crystals), and five elements' mean surface energies within 21% of measurement; compounds' are untested."}, "notes": ["The surface stress is rough: in our test on one face of a metal, it went from 0.8 to 1.9 N/m with the mesh and the thickness.", "Layers, chains or molecules can stay where the learned potential left them, with forces under the limit, so the outer atoms' moves are unsure.", "The cut breaks no bond between nearest neighbours.", "The slab is bare and stoichiometric. A learned potential (PET-OMat) chose its cut and starting positions, from which r²SCAN+rVV10 relaxed it. A reconstruction may have been missed, and no other thickness was tried.", "The values leave out spin–orbit coupling."], "values": {"surface_energy_J_per_m2": 0.26, "cleavage_energy_meV_per_A2": 32.0, "work_function_eV": 3.92, "tensile_surface_stress_averaged_over_directions_N_per_m": 0.1, "outer_atoms_move_out_from_slab_middle_A": {"Te": 0.01}}, "structure": {"origin_choice": 2, "cell": {"a": 3.48, "c": 10.699}, "sites": [["Nb", "2c", 0.25, 0.25, 0.0704], ["Nb", "2c", 0.25, 0.25, 0.7825], ["Te", "2c", 0.25, 0.25, 0.3528]], "relaxed_in": "r²SCAN+rVV10", "starting_structure": "a calculated one, made by putting other elements into a structure from the Materials Project or the Crystallography Open Database and relaxing it with the learned potential PET-OMat", "slab": {"atoms": 6, "thickness_A": 10.7, "surface_cell": {"a": 3.48, "b": 3.48, "gamma": 90.0}}}, "ground_state": {"method": "r²SCAN+rVV10", "program": "dft", "energy_above_hull_meV_per_atom": 3, "magnetic_order": "none"}, "run_times": {"this_property": ["The learned potential PET-OMat, first guess at the structure, which DFT may not use (6 atoms): 8 s on 4 vCPUs (AMD EPYC).", "The learned potential PET-OMat, screening and relaxations of candidate slabs (at most 96 atoms, 14 faces): 2.3 min on 16 vCPUs (Intel Xeon).", "r²SCAN+rVV10 relaxation in a fixed cell (6 atoms, 121 k-points, cell with vacuum, 4 steps): 14 s on 4 vCPUs (Intel Xeon Platinum 8488C).", "r²SCAN+rVV10 single point (6 atoms, 256 k-points, cell with vacuum): 15 s on 4 vCPUs (Intel Xeon Platinum 8488C).", "r²SCAN+rVV10 single point (6 atoms, 1,792 k-points): 17 s on 16 vCPUs (AMD EPYC).", "Together these used 44 vCPU-minutes."]}}